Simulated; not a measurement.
{"series": "Ions by the loss of Me-amd from M(Me-amd)2, in the gas", "what_changes": "the central atom, M", "about": "These values are gathered from the members' own records, and the series may have further members that aren't given here. A pair of members is compared in the methods that have both. The methods disagree on it if two put it in opposite orders, each by more than any stated margin, and it's otherwise too close to tell if one is within that margin. Signs are counted likewise. A percentage is null where the mean size is within the margin. Agreement between methods doesn't show that they're right.", "quantities": [{"quantity": "the threshold at 0 K of dissociative attachment, with the electron on what is lost, in eV", "methods_and_checks": ["A threshold is the least energy that an electron has to bring for the parts at rest, with no barrier or resonance calculated, and a negative one means that the step gives out energy. Single points in PySCF, in a triple-zeta basis with diffuse functions (quadruple zeta for CCSD(T)), on ωB97X-D3(BJ) structures, with a shared spin–orbit shift and, unless the value is vertical, zero-point energy. A member may never have been made. Each ion has the lowest form that any start reached. Other isomers weren't searched for, and may lie lower. Thresholds of attachment aren't checked against measurements."], "members": [{"member": "e⁻ + Mo(Me-amd)2 → Mo(Me-amd) + Me-amd⁻", "ωB97M-V": 3.13, "PBE0-D3(BJ)": 3.16, "r²SCAN-D4": 2.96, "B2GP-PLYP-D3(BJ)": 3.3}, {"member": "e⁻ + Ru(Me-amd)2 → Ru(Me-amd) + Me-amd⁻", "note": "The doublet of Ru(Me-amd) lies too close to its quartet to be sure of its spin.", "ωB97M-V": 2.74, "PBE0-D3(BJ)": 2.87, "r²SCAN-D4": 2.93, "B2GP-PLYP-D3(BJ)": 2.93}, {"member": "e⁻ + Rh(Me-amd)2 → Rh(Me-amd) + Me-amd⁻", "note": "The triplet of Rh(Me-amd) lies too close to its singlet to be sure of its spin. In the reference determinant of B2GP-PLYP-D3(BJ), Rh(Me-amd) is a mixture of spins (⟨S²⟩ is 0.60, against 0.00 for a pure singlet), which makes B2GP-PLYP-D3(BJ) less sure.", "ωB97M-V": 2.18, "PBE0-D3(BJ)": 2.41, "r²SCAN-D4": 2.55, "B2GP-PLYP-D3(BJ)": 2.44}, {"member": "e⁻ + Ir(Me-amd)2 → Ir(Me-amd) + Me-amd⁻", "ωB97M-V": 3.32, "PBE0-D3(BJ)": 3.46, "r²SCAN-D4": 3.46, "B2GP-PLYP-D3(BJ)": 3.37}, {"member": "e⁻ + Ni(Me-amd)2 → Ni(Me-amd) + Me-amd⁻", "ωB97M-V": 1.92, "PBE0-D3(BJ)": 1.99, "r²SCAN-D4": 2.29, "B2GP-PLYP-D3(BJ)": 1.63}, {"member": "e⁻ + Cu(Me-amd)2 → Cu(Me-amd) + Me-amd⁻", "ωB97M-V": 1.11, "PBE0-D3(BJ)": 1.36, "r²SCAN-D4": 1.5, "B2GP-PLYP-D3(BJ)": 0.66}, {"member": "e⁻ + Zn(Me-amd)2 → Zn(Me-amd) + Me-amd⁻", "ωB97M-V": 2.02, "PBE0-D3(BJ)": 2.0, "r²SCAN-D4": 1.92, "B2GP-PLYP-D3(BJ)": 2.05}, {"member": "e⁻ + Ge(Me-amd)2 → Ge(Me-amd) + Me-amd⁻", "ωB97M-V": 1.39, "PBE0-D3(BJ)": 1.36, "r²SCAN-D4": 1.27, "B2GP-PLYP-D3(BJ)": 1.44}, {"member": "e⁻ + Sn(Me-amd)2 → Sn(Me-amd) + Me-amd⁻", "ωB97M-V": 1.43, "PBE0-D3(BJ)": 1.4, "r²SCAN-D4": 1.35, "B2GP-PLYP-D3(BJ)": 1.49}], "agreement": {"margin": 0.05, "all methods": {"on_each_member's_sign": {"agree": 9, "disagree": 0}, "on_each_pair's_order": {"agree": 31, "disagree": 3, "too_close_to_tell": 2}}, "PBE0-D3(BJ) against ωB97M-V": {"on_each_member's_sign": {"agree": 9, "disagree": 0}, "on_each_pair's_order": {"agree": 32, "disagree": 0, "too_close_to_tell": 4}, "mean_difference": 0.0856, "mean_absolute_difference_as_percent_of_the_mean_size": 4.8, "mean_absolute_difference_in_changes_between_members_as_percent_of_their_mean_size": 13.7}, "r²SCAN-D4 against ωB97M-V": {"on_each_member's_sign": {"agree": 9, "disagree": 0}, "on_each_pair's_order": {"agree": 31, "disagree": 3, "too_close_to_tell": 2}, "mean_difference": 0.11, "mean_absolute_difference_as_percent_of_the_mean_size": 10.0, "mean_absolute_difference_in_changes_between_members_as_percent_of_their_mean_size": 29.0}, "B2GP-PLYP-D3(BJ) against ωB97M-V": {"on_each_member's_sign": {"agree": 9, "disagree": 0}, "on_each_pair's_order": {"agree": 35, "disagree": 0, "too_close_to_tell": 1}, "mean_difference": 0.00778, "mean_absolute_difference_as_percent_of_the_mean_size": 8.1, "mean_absolute_difference_in_changes_between_members_as_percent_of_their_mean_size": 27.0}}}, {"quantity": "the threshold at 0 K of dissociative ionisation, in eV", "methods_and_checks": ["A threshold is the least energy that an electron has to bring for the parts at rest, with no barrier or resonance calculated, and a negative one means that the step gives out energy. Single points in PySCF, in a triple-zeta basis with diffuse functions (quadruple zeta for CCSD(T)), on ωB97X-D3(BJ) structures, with a shared spin–orbit shift and, unless the value is vertical, zero-point energy. A member may never have been made. Each ion has the lowest form that any start reached. Other isomers weren't searched for, and may lie lower. The check that follows covers only the members that are marked as within it. On 16 measured thresholds of dissociative ionisation (of halomethanes, three hydrides and three carbonyls), ωB97M-V is off by a mean of 0.25 eV (2.1%), which passes the limit of 3% that was set beforehand, as do its trends."], "members": [{"member": "e⁻ + Mo(Me-amd)2 → Mo(Me-amd)⁺ + Me-amd + 2 e⁻", "ωB97M-V": 10.01, "PBE0-D3(BJ)": 9.9, "r²SCAN-D4": 9.8, "B2GP-PLYP-D3(BJ)": 10.18}, {"member": "e⁻ + Ru(Me-amd)2 → Ru(Me-amd)⁺ + Me-amd + 2 e⁻", "ωB97M-V": 10.17, "PBE0-D3(BJ)": 10.04, "r²SCAN-D4": 10.07, "B2GP-PLYP-D3(BJ)": 10.41}, {"member": "e⁻ + Rh(Me-amd)2 → Rh(Me-amd)⁺ + Me-amd + 2 e⁻", "ωB97M-V": 10.15, "PBE0-D3(BJ)": 10.12, "r²SCAN-D4": 10.16, "B2GP-PLYP-D3(BJ)": 10.44}, {"member": "e⁻ + Ir(Me-amd)2 → Ir(Me-amd)⁺ + Me-amd + 2 e⁻", "ωB97M-V": 11.01, "PBE0-D3(BJ)": 10.97, "r²SCAN-D4": 10.92, "B2GP-PLYP-D3(BJ)": 11.21}, {"member": "e⁻ + Ni(Me-amd)2 → Ni(Me-amd)⁺ + Me-amd + 2 e⁻", "ωB97M-V": 10.0, "PBE0-D3(BJ)": 9.79, "r²SCAN-D4": 9.92, "B2GP-PLYP-D3(BJ)": 9.87}, {"member": "e⁻ + Cu(Me-amd)2 → Cu(Me-amd)⁺ + Me-amd + 2 e⁻", "ωB97M-V": 9.6, "PBE0-D3(BJ)": 9.63, "r²SCAN-D4": 9.72, "B2GP-PLYP-D3(BJ)": 9.37}, {"member": "e⁻ + Zn(Me-amd)2 → Zn(Me-amd)⁺ + Me-amd + 2 e⁻", "ωB97M-V": 10.24, "PBE0-D3(BJ)": 10.12, "r²SCAN-D4": 10.15, "B2GP-PLYP-D3(BJ)": 10.33}, {"member": "e⁻ + Ge(Me-amd)2 → Ge(Me-amd)⁺ + Me-amd + 2 e⁻", "ωB97M-V": 8.68, "PBE0-D3(BJ)": 8.68, "r²SCAN-D4": 8.72, "B2GP-PLYP-D3(BJ)": 8.88}, {"member": "e⁻ + Sn(Me-amd)2 → Sn(Me-amd)⁺ + Me-amd + 2 e⁻", "ωB97M-V": 8.73, "PBE0-D3(BJ)": 8.65, "r²SCAN-D4": 8.69, "B2GP-PLYP-D3(BJ)": 8.86}], "agreement": {"margin": 0.05, "all methods": {"on_each_member's_sign": {"agree": 9, "disagree": 0}, "on_each_pair's_order": {"agree": 31, "disagree": 3, "too_close_to_tell": 2}}, "PBE0-D3(BJ) against ωB97M-V": {"on_each_member's_sign": {"agree": 9, "disagree": 0}, "on_each_pair's_order": {"agree": 32, "disagree": 0, "too_close_to_tell": 4}, "mean_difference": -0.0767, "mean_absolute_difference_as_percent_of_the_mean_size": 0.8, "mean_absolute_difference_in_changes_between_members_as_percent_of_their_mean_size": 10.6}, "r²SCAN-D4 against ωB97M-V": {"on_each_member's_sign": {"agree": 9, "disagree": 0}, "on_each_pair's_order": {"agree": 32, "disagree": 0, "too_close_to_tell": 4}, "mean_difference": -0.0489, "mean_absolute_difference_as_percent_of_the_mean_size": 0.9, "mean_absolute_difference_in_changes_between_members_as_percent_of_their_mean_size": 13.1}, "B2GP-PLYP-D3(BJ) against ωB97M-V": {"on_each_member's_sign": {"agree": 9, "disagree": 0}, "on_each_pair's_order": {"agree": 31, "disagree": 2, "too_close_to_tell": 3}, "mean_difference": 0.107, "mean_absolute_difference_as_percent_of_the_mean_size": 1.9, "mean_absolute_difference_in_changes_between_members_as_percent_of_their_mean_size": 23.0}}}, {"quantity": "the threshold at 0 K of dissociative attachment, with the electron on what remains, in eV", "methods_and_checks": ["A threshold is the least energy that an electron has to bring for the parts at rest, with no barrier or resonance calculated, and a negative one means that the step gives out energy. Single points in PySCF, in a triple-zeta basis with diffuse functions (quadruple zeta for CCSD(T)), on ωB97X-D3(BJ) structures, with a shared spin–orbit shift and, unless the value is vertical, zero-point energy. A member may never have been made. Each ion has the lowest form that any start reached. Other isomers weren't searched for, and may lie lower. Thresholds of attachment aren't checked against measurements."], "members": [{"member": "e⁻ + Mo(Me-amd)2 → Mo(Me-amd)⁻ + Me-amd", "note": "The quintet of Mo(Me-amd)⁻ lies too close to its septet to be sure of its spin.", "ωB97M-V": 4.38, "PBE0-D3(BJ)": 4.27, "r²SCAN-D4": 4.0, "B2GP-PLYP-D3(BJ)": 4.68}, {"member": "e⁻ + Ru(Me-amd)2 → Ru(Me-amd)⁻ + Me-amd", "ωB97M-V": 3.97, "PBE0-D3(BJ)": 3.87, "r²SCAN-D4": 3.78, "B2GP-PLYP-D3(BJ)": 4.16}, {"member": "e⁻ + Rh(Me-amd)2 → Rh(Me-amd)⁻ + Me-amd", "note": "The methods disagree on the spin of Rh(Me-amd)⁻: the doublet is lower in ωB97M-V, by up to 0.03 eV. The relaxed Rh(Me-amd)⁻ is taken as the quartet in every method.", "ωB97M-V": 3.6, "PBE0-D3(BJ)": 3.55, "r²SCAN-D4": 3.61, "B2GP-PLYP-D3(BJ)": 3.84}, {"member": "e⁻ + Ir(Me-amd)2 → Ir(Me-amd)⁻ (rearranged) + Me-amd", "note": "Ir(Me-amd)⁻ has 1 stretched or broken Ir–N bond (3.11 Å). So this value isn't comparable with an intact ion's. The spin–orbit shift, which is only rough for a transition metal's ions, is 0.30 eV for this value. In the reference determinant of B2GP-PLYP-D3(BJ), Ir(Me-amd)⁻ is a mixture of spins (⟨S²⟩ is 1.14, against 0.75 for a pure doublet), which makes B2GP-PLYP-D3(BJ) less sure.", "ωB97M-V": 4.17, "PBE0-D3(BJ)": 4.25, "r²SCAN-D4": 4.12, "B2GP-PLYP-D3(BJ)": 4.51}, {"member": "e⁻ + Ni(Me-amd)2 → Ni(Me-amd)⁻ (rearranged) + Me-amd", "note": "Ni(Me-amd)⁻ has 1 stretched or broken Ni–N bond (4.16 Å). So this value isn't comparable with an intact ion's. In ωB97M-V, Ni(Me-amd)⁻ is a mixture of spins (⟨S²⟩ is 0.87, against 0.00 for a pure singlet), and no energy is corrected for that. The run of Ni(Me-amd)⁻ with spin–orbit coupling didn't converge in its own spin, so its values lack that shift.", "ωB97M-V": 3.16, "PBE0-D3(BJ)": 3.08, "r²SCAN-D4": 3.31, "B2GP-PLYP-D3(BJ)": 3.02}, {"member": "e⁻ + Cu(Me-amd)2 → Cu(Me-amd)⁻ (rearranged) + Me-amd", "note": "Cu(Me-amd)⁻ has 1 stretched or broken Cu–N bond (4.17 Å). So this value isn't comparable with an intact ion's.", "ωB97M-V": 1.99, "PBE0-D3(BJ)": 2.01, "r²SCAN-D4": 1.95, "B2GP-PLYP-D3(BJ)": 1.58}, {"member": "e⁻ + Zn(Me-amd)2 → Zn(Me-amd)⁻ (rearranged) + Me-amd", "note": "Zn(Me-amd)⁻ has 1 stretched or broken Zn–N bond (4.43 Å). So this value isn't comparable with an intact ion's.", "ωB97M-V": 2.34, "PBE0-D3(BJ)": 2.29, "r²SCAN-D4": 2.21, "B2GP-PLYP-D3(BJ)": 2.49}, {"member": "e⁻ + Ge(Me-amd)2 → Ge(Me-amd)⁻ (rearranged) + Me-amd", "note": "Ge(Me-amd)⁻ has 1 stretched or broken Ge–N bond (4.23 Å). So this value isn't comparable with an intact ion's.", "ωB97M-V": 3.1, "PBE0-D3(BJ)": 2.93, "r²SCAN-D4": 2.78, "B2GP-PLYP-D3(BJ)": 3.26}, {"member": "e⁻ + Sn(Me-amd)2 → Sn(Me-amd)⁻ (rearranged) + Me-amd", "note": "Sn(Me-amd)⁻ has 1 stretched or broken Sn–N bond (3.16 Å). So this value isn't comparable with an intact ion's. The methods disagree on the spin of Sn(Me-amd)⁻: the singlet is lower in B2GP-PLYP-D3(BJ), by up to 0.02 eV. The relaxed Sn(Me-amd)⁻ is taken as the triplet in every method.", "ωB97M-V": 3.06, "PBE0-D3(BJ)": 2.85, "r²SCAN-D4": 2.73, "B2GP-PLYP-D3(BJ)": 3.23}], "agreement": {"margin": 0.05, "all methods": {"on_each_member's_sign": {"agree": 9, "disagree": 0}, "on_each_pair's_order": {"agree": 32, "disagree": 3, "too_close_to_tell": 1}}, "PBE0-D3(BJ) against ωB97M-V": {"on_each_member's_sign": {"agree": 9, "disagree": 0}, "on_each_pair's_order": {"agree": 34, "disagree": 0, "too_close_to_tell": 2}, "mean_difference": -0.0744, "mean_absolute_difference_as_percent_of_the_mean_size": 2.9, "mean_absolute_difference_in_changes_between_members_as_percent_of_their_mean_size": 10.9}, "r²SCAN-D4 against ωB97M-V": {"on_each_member's_sign": {"agree": 9, "disagree": 0}, "on_each_pair's_order": {"agree": 34, "disagree": 1, "too_close_to_tell": 1}, "mean_difference": -0.142, "mean_absolute_difference_as_percent_of_the_mean_size": 5.4, "mean_absolute_difference_in_changes_between_members_as_percent_of_their_mean_size": 22.1}, "B2GP-PLYP-D3(BJ) against ωB97M-V": {"on_each_member's_sign": {"agree": 9, "disagree": 0}, "on_each_pair's_order": {"agree": 33, "disagree": 2, "too_close_to_tell": 1}, "mean_difference": 0.111, "mean_absolute_difference_as_percent_of_the_mean_size": 7.1, "mean_absolute_difference_in_changes_between_members_as_percent_of_their_mean_size": 26.1}}}]}